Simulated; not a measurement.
{"formula": "GeSb2Te4", "space_group": "R3m", "property": "dielectric response", "method": {"name": "r²SCAN perturbation theory for the field, and r²SCAN+rVV10 finite displacements for the vibrations, at 0 K", "program": "dft", "known_error": "In our tests against measurements, in r²SCAN, electronic permittivities were typically 5% off (81 crystals)."}, "notes": ["The remaining notes are on the crystal's structure and ground state.", "Without spin–orbit coupling, a narrow gap in r²SCAN+rVV10 of a compound of Sb, Te, Hg or Tl can be too wide as well as too narrow.", "With spin–orbit coupling a gap in r²SCAN+rVV10 is usually too narrow, so it needn't be nearer the real one than the gap without."], "caution": "Some of these results are doubtful; see the notes after them.", "values": {"static_permittivity": null, "electronic_permittivity": null, "ionic_permittivity": null, "refractive_index": null, "principal_refractive_indices": null, "birefringence": null, "reflectance_below_the_gap": null, "electronic_polarisability_Å3_per_formula_unit": null, "static_permittivity_tensor": null, "electronic_permittivity_tensor": null, "born_charges_e": null, "infrared_active_frequencies_cm-1": null, "permittivity_that_each_adds": null, "other_optical_frequencies_cm-1": null, "highest_polar_longitudinal_frequency_cm-1": null}, "structure": {"cell": {"a": 4.243, "c": 41.948}, "sites": [["Ge", "3a", 0, 0, 0], ["Sb", "3a", 0, 0, 0.1452], ["Sb", "3a", 0, 0, 0.5739], ["Te", "3a", 0, 0, 0.2821], ["Te", "3a", 0, 0, 0.4379], ["Te", "3a", 0, 0, 0.7], ["Te", "3a", 0, 0, 0.8603]], "relaxed_in": "r²SCAN+rVV10", "starting_structure": "a calculated one from the Materials Project"}, "ground_state": {"method": "r²SCAN+rVV10", "program": "dft", "energy_above_hull_meV_per_atom": 15, "magnetic_order": "none"}, "notes_on_the_results": {"notes": ["The numbers that follow are only as calculated, and are too unsure to count as results. In r²SCAN+rVV10 the least direct gap is only 0.26 eV, under our limit of 0.3 eV, below which the response to a field may not be converged.", "Electronic permittivity ε∞, with the ions held: 58.18 in the plane of a and b and 31.94 along c, with a mean of 49.43. Well below the gap and above the vibrations, the mean gives a refractive index of 7.031, and the birefringence is 1.976, with the lower index for a field along c. The least direct gap is only 0.26 eV in r²SCAN, whose gaps are usually too narrow, so the electronic permittivity and the figures that follow from it may be too large. In our tests r²SCAN's ε∞ was 7% above measurement in GaAs, but 29% in Cu₂O, whose band edge has d states.", "Born charges in e, as means over directions, with their range over an element's sites: Ge +2.95, Sb +6.66 to +8.26, Te −6.26 to −3.05.", "Static permittivity, with the ions free and the cell held: 171 in the plane of a and b and 39.2 along c, with a mean of 127. Of the 77.7 that the ions add to the mean permittivity, 49.5 comes from the vibration at 83 cm⁻¹ (kinetic energy 50% Te and 43% Sb) and 19.8 from that at 34 cm⁻¹ (50% Te, 25% Ge and 25% Sb). The polar vibrations' mean frequency, weighted by what each adds and taken over inverse squares, is 54 cm⁻¹.", "Optical vibrations at Γ, without the longitudinal shift, in cm⁻¹: 34* (×2), 48* (×2), 50*, 68*, 83* (×2), 100* (×2), 112* (×2), 114*, 141* (×2), 157*, 174*, 183*. Those marked * are infrared-active. The lowest optical vibration's kinetic energy is 50% Te, 25% Ge and 25% Sb, and the highest one's 60% Ge and 33% Te. With the field that a long polar wave brings, the highest frequency in any direction is 183 cm⁻¹.", "Spin–orbit coupling closes the gap in r²SCAN+rVV10, so these values, which leave it out, may be far off.", "The remaining notes are on the crystal's structure and ground state.", "Another structure of this formula, one from Alexandria in space group R-3m, lies 7 meV per atom below the crystal."]}, "run_times": {"this_property": ["r²SCAN+rVV10 finite-difference Γ-point phonons with their ground state (7 atoms, 196 k-points): 55 s on 16 vCPUs (AMD EPYC).", "r²SCAN DFPT permittivity and Born charges with their ground state (7 atoms, 196 k-points, 1,323-point k-mesh for the density and further k-points of its own for the field's response): 4.5 min on 16 vCPUs (AMD EPYC).", "Together these used 86 vCPU-minutes."]}}